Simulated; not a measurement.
{"formula": "Nb3O5", "space_group": "Cc", "property": "dielectric response", "method": {"name": "PBEsol+U (U = 3.5 eV on Nb) perturbation theory, at 0 K, in its magnetic order", "program": "dft", "known_error": "In our tests of PBEsol on magnetic insulators, nearly all with a U, the electronic permittivity was typically 17% above the measured one (17 crystals, whose mean errors ran from 5 to 40%), and the static one typically 15% off, mostly too high, and at worst by about 43% (19, many measured at room temperature), but no tested crystal had a moment on a 4d or 5d metal."}, "notes": ["The indices and the reflectance, at normal incidence, hold well below the gap and above the vibrations, and the polarisability is by Clausius and Mossotti's relation. A single permittivity is a mean over directions, and the single index and the reflectance follow from the mean electronic permittivity. The principal indices are listed lowest first, and the birefringence is their spread.", "Tensors have x along a and y in the plane of a and b, and a Born tensor is that of the atom at its site's listed position, with a row for each direction of the field. An element's sites are numbered in the structure's order.", "The listed frequencies are harmonic, at Γ and transverse, with each degenerate set given once. Stability away from Γ wasn't calculated.", "The static permittivity is for a cell that keeps its shape, so it leaves out any part from a piezoelectric strain.", "The remaining notes are on the crystal's structure and ground state.", "r²SCAN can choose the wrong magnetic order, or give one to a crystal that really has none."], "caution": "Some of these results are doubtful; see the notes after them.", "structure": {"cell": {"a": 10.638, "b": 5.107, "c": 7.794, "beta": 116.32}, "sites": [["Nb", "4a", 0, 0.0205, 0], ["Nb", "4a", 0.1033, 0.4645, 0.1779], ["Nb", "4a", 0.2176, 0.0091, 0.3718], ["O", "4a", 0.0056, 0.1523, 0.2572], ["O", "4a", 0.1104, 0.3185, 0.9321], ["O", "4a", 0.1991, 0.1718, 0.6224], ["O", "4a", 0.3054, 0.3452, 0.3462], ["O", "4a", 0.4191, 0.1577, 0.0308]], "relaxed_in": "r²SCAN", "starting_structure": "a guess, made by putting other elements into another crystal's structure, and relaxing or resizing it with learned potentials"}, "values": {"static_permittivity": 15.1, "electronic_permittivity": 7.15, "ionic_permittivity": 7.93, "refractive_index": 2.67, "principal_refractive_indices": [2.633, 2.686, 2.7], "birefringence": 0.068, "reflectance_below_the_gap": 0.207, "electronic_polarisability_Å3_per_formula_unit": 16.2, "static_permittivity_tensor": [[16.4, 0, 1.3], [0, 14.2, 0], [1.3, 0, 14.6]], "electronic_permittivity_tensor": [[7.17, 0, 0.17], [0, 7.21, 0], [0.17, 0, 7.05]], "born_charges_e": [{"site": "Nb1", "mean": 3.49, "tensor": [[3.93, -0.38, 0.13], [-0.52, 2.98, 0.12], [0.16, 0.12, 3.56]]}, {"site": "Nb2", "mean": 3.5, "tensor": [[3.49, -0.94, 0.25], [-0.75, 3.17, 0.39], [0.36, 0.29, 3.85]]}, {"site": "Nb3", "mean": 5.29, "tensor": [[6.14, -0.95, 0.49], [-0.43, 4.97, -0.3], [0.48, -0.26, 4.75]]}, {"site": "O1", "mean": -2.39, "tensor": [[-2.01, -0.2, 0.38], [-0.54, -2.17, 0.49], [0.38, 0.45, -2.98]]}, {"site": "O2", "mean": -2.39, "tensor": [[-2.18, -0.13, 0.82], [0.14, -2.43, -0.12], [0.94, -0.04, -2.55]]}, {"site": "O3", "mean": -2.36, "tensor": [[-2.16, 0.13, 0.63], [0.47, -1.82, -0.57], [0.51, -0.32, -3.09]]}, {"site": "O4", "mean": -2.63, "tensor": [[-3.26, -0.6, -1.34], [-0.42, -2.71, 0.37], [-1.33, 0.32, -1.91]]}, {"site": "O5", "mean": -2.53, "tensor": [[-3.94, -1.22, -1.36], [-0.85, -1.99, -0.19], [-1.49, -0.27, -1.64]]}], "infrared_active_frequencies_cm-1": [102, 107, 124, 125, 147, 160, 164, 179, 184, 199, 201, 203, 233, 238, 247, 249, 269, 273, 299, 311, 315, 333, 335, 341, 346, 358, 390, 422, 426, 426, 438, 450, 454, 486, 492, 498, 508, 520, 551, 564, 573, 593, 638, 702, 728], "permittivity_that_each_adds": [0.15, 0.12, 0.02, 0.07, 0.13, 0.0, 0.0, 0.01, 0.0, 0.04, 0.23, 0.22, 0.02, 0.25, 0.05, 0.06, 0.03, 0.0, 0.01, 0.86, 0.13, 0.17, 0.42, 0.19, 0.11, 0.16, 0.0, 0.1, 0.93, 0.15, 0.18, 0.15, 0.51, 0.01, 0.22, 0.34, 0.94, 0.11, 0.04, 0.04, 0.23, 0.1, 0.02, 0.38, 0.02], "other_optical_frequencies_cm-1": [], "highest_polar_longitudinal_frequency_cm-1": 793}, "ground_state": {"method": "r²SCAN", "program": "dft", "energy_above_hull_meV_per_atom": 116, "magnetic_order": "antiferromagnetic"}, "notes_on_the_results": {"notes": ["For one entry of the Born tensor of the site Nb2, PBEsol+U, on its own structure, gives 0.29 e and HSE06 gives −2.00 e. So large a difference is rare in our runs, and either calculation's Born charges may be far off, as may any figure that rests on them.", "In r²SCAN the gap is under 0.3 eV, so the crystal was relaxed again in PBEsol+U, with a U of 3.5 eV on Nb. These results are for that crystal, and the structure that is given is the one from which it began. The new cell is 6.4% larger, and its gap on the k-mesh is 1.35 eV.", "The k-mesh may be coarse for the vibrations. It wasn't refined further, since a small error in their forces would change the static permittivity by under 4%.", "The least direct gap is only 1.38 eV in PBEsol+U, whose gaps are usually too narrow, so the electronic permittivity and the figures that grow with it may be too large. In our tests r²SCAN's ε∞ was 7% above measurement in GaAs, but 29% in Cu₂O, whose band edge has d states.", "Of the 7.93 that the ions add to the mean permittivity, 0.94 comes from the vibration at 508 cm⁻¹ (kinetic energy 90% O and 10% Nb), 0.93 from that at 426 cm⁻¹ (85% O and 15% Nb) and 0.86 from that at 311 cm⁻¹ (85% O and 15% Nb). The lowest vibration that adds 0.1 or more is at 102 cm⁻¹ (68% Nb and 32% O), and adds 0.15. The polar vibrations' mean frequency, weighted by what each adds and taken over inverse squares, is 290 cm⁻¹.", "The lowest optical vibration's kinetic energy is 68% Nb and 32% O, and the highest one's 95% O.", "With so narrow a gap the electronic permittivity can be far off.", "The remaining notes are on the crystal's structure and ground state.", "Another structure of this formula, one built by analogy in space group P2_1/c, lies 30 meV per atom below the crystal.", "In r²SCAN, a gap as narrow as this crystal's is often half the real one, or less."]}, "run_times": {"this_property": ["PBEsol+U single point (32 atoms, 32 k-points, spin-polarised): 64 s on 4 vCPUs (Intel Xeon).", "PBEsol+U relaxation, 3 runs (32 atoms, spin-polarised): from 36 s (96 k-points, 2 steps) to 92 s (50 k-points, 15 steps) on 16 vCPUs (Intel Xeon), summing to 2.9 min.", "PBEsol+U single point with band energies, 3 runs (32 atoms, 96 k-points, spin-polarised): from 36 s (bands at 10 k-points) to 2.2 min (bands at 77 k-points) on 16 vCPUs (Intel Xeon), summing to 3.9 min.", "PBEsol+U DFPT Γ-point phonons, permittivity and Born charges with their ground state (32 atoms, 60 k-points, further k-points of its own for the field's response, spin-polarised): 12 min on 16 vCPUs (Intel Xeon).", "Together these used 5.1 vCPU-hours."]}}